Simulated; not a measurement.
{"step": "Ni(CH2CHCH2)* + H* → Ni* + CH3CHCH2*", "face": "NiAl(110)", "about": "Part of a network of reactions for the thermal atomic layer deposition of NiAl on itself. The slab was cut from the crystal at rev-vdW-DF2's lattice (a = 2.881 Å), and is 6.2 Å thick, with its lowest 50% of atoms held and Al and Ni outermost. In rev-vdW-DF2 it had the lowest surface energy of 8 endings of 5 low-index faces that aren't polar, each in its smallest cell, at chemical potentials midway between those of the film's equilibria with its two neighbouring solids. In rev-vdW-DF2's tests of this slab with Cl, CO and an adatom, a finer k-mesh than the energies' moved an energy of adsorption by up to 0.02 eV (1.2%), a wider cell (where the site was the same) by 0.01 eV (1.1%), and more held layers by 0.04 eV (2.9%), where the percentages are of those energies' mean size.", "method": "Plane-wave PAW DFT in our DFT code. rev-vdW-DF2 made the structures and vibrations, from starts that learned potentials proposed, and r²SCAN+rVV10, optB88-vdW and RPBE are single points on those structures. optB88-vdW is close kin to rev-vdW-DF2, so their agreement shows little, and RPBE has no dispersion, so it binds large fragments too weakly. A star marks what is adsorbed. Each fragment is alone in its cell on a clean face, where a film that grows is crowded and rough. Energies are electronic, with no zero-point energy unless they say so. The slab is Al32Ni32, with its lowest 32 atoms held, in a cell of 0.94 nm² by 25 Å, with a dipole correction. Its k-mesh is 2×2 shifted for structures and 3×3 for energies, which are extrapolated from a Gaussian smearing of 0.2 eV. Each energy had a search for lower electronic states. rev-vdW-DF2's also tested for a magnet, and the other methods have spin only where it found one. Wavenumbers are with the slab held still, so by the reduced mass the stretch of a bond to one of its atoms is too low, by up to about half where that atom is much the lighter. Reactants and products are each at their lowest found, and apart, from runs that aren't among those timed here. Atoms count as bonded within 1.22 times the sum of their covalent radii plus 0.1 Å, and hollows of different stacking aren't told apart.", "search": "The learned potential PET-MAD began 64 scans, and refined the lowest. Another learned potential climbed from 32 copies of the lowest tops. DFT tried 2 of the lowest paths, and a lower one may exist. Moves between sites and conformers are taken to be faster than the step. One calculator jumped between all these structures, which is the likely cause of any warning on its trajectory's energy.", "known_errors": ["Against 15 barriers of small molecules on Ru, Rh, Ir and NiAl, derived from measurements (three are those of functionals that match molecular beams, one of them RPBE), the mean absolute error was 0.41 eV (46% of the mean size) in rev-vdW-DF2, 0.50 (55%) in r²SCAN+rVV10, 0.35 (39%) in optB88-vdW and 0.16 (18%) in RPBE. On average rev-vdW-DF2 put the 7 from the gas 0.56 eV (77%) too low, the 5 splittings on the surface 0.29 eV (31%) too low and the 3 recombinations 0.28 eV (22%) too high. In rev-vdW-DF2, 29 differences between them of over 0.2 eV (0.87 on average) were 58% off, and 86% had the right sign. So rev-vdW-DF2 missed our pass mark (0.2 eV and 25%, with differences under 50% off and 85% right in sign). RPBE met it. Trends between faces are barely tested. No measured case had a halogen, a precursor or a large ligand, or was on Mo or a silicide.", "In all 26 whole reactions that were checked against tabulated enthalpies (of metal halides, carbonyls and RuO₄), all four methods put the way from the gaseous precursor to the film too far uphill, by a mean 1.6 to 1.9 eV a molecule (47% to 57% of the mean size). Their spread doesn't show this error, and how it's shared among the steps is unknown.", "A random 162 steps were searched again on PET-MAD alone, about three times as hard and from another seed. In rev-vdW-DF2 its top was over 0.1 eV lower (about 14% of a typical barrier) in 24, and that much higher in 11. Only 10 of the lower ones were converged saddles that lead to the products, and those were at most 0.5 eV lower.", "As a test of the program alone, VASP made r²SCAN+rVV10 single points on the same structures for 1099 steps of smaller fragments without spin. Its barriers differed from our DFT code's by a mean 0.004 eV (0.6% of their mean size), and by at most 0.03."], "outcome": "The top is a saddle that was converged on DFT's forces, with a negative curvature along its mode. DFT relaxations from its two sides gave the structures before and after it. Those could stop at 0.05 eV/Å, so either may be a shelf and no true minimum. It's the highest point of a path of several stages, not all of which DFT followed.", "top_above_the_reactants_eV": {"r²SCAN+rVV10": 1.24, "RPBE": 1.28}, "reaction_energy_eV": {"rev-vdW-DF2": 0.68, "r²SCAN+rVV10": 0.91, "optB88-vdW": 0.65, "RPBE": 0.71, "range": "0.26 eV, 35% of their mean size (0.26 eV without RPBE)", "signs": "agree"}, "rates": {"about": "By transition-state theory, at kT/h over the highest in free energy of the top and the two sides, with no tunnelling, diffusion or count of equivalent paths. Where two fragments meet, a constant is per site, and is to be multiplied by both coverages. The adsorbate's atoms vibrate harmonically on a rigid slab, with imaginary modes and those under 50 cm⁻¹ raised to that, which understates the entropy of what is loosely bound.", "°C": [200, 300, 400], "forward": {"rev-vdW-DF2_zero_point_change_to_the_top_eV": 0.08, "rev-vdW-DF2_prefactor_over_the_top_at_300_°C_per_s": "8.9e+11", "log10_rate_constant_per_s": {"rev-vdW-DF2": [-0.4, 1.7, 3.2], "r²SCAN+rVV10": [-2.1, 0.3, 2.0], "optB88-vdW": [-0.5, 1.7, 3.2], "RPBE": [-2.5, 0.0, 1.8], "range": [2.1, 1.7, 1.4], "range_without_RPBE": [1.7, 1.4, 1.2]}}, "backward": {"rev-vdW-DF2_zero_point_change_to_the_top_eV": -0.06, "rev-vdW-DF2_prefactor_over_the_top_at_300_°C_per_s": "1.0e+12", "log10_rate_constant_per_s": {"rev-vdW-DF2": [8.3, 9.0, 9.4], "r²SCAN+rVV10": [9.0, 9.6, 9.9], "optB88-vdW": [7.9, 8.7, 9.2], "RPBE": [6.6, 7.5, 8.2], "range": [2.4, 2.1, 1.7], "range_without_RPBE": [1.1, 0.9, 0.7]}}}, "in_rev-vdW-DF2": {"apart": {"Ni(CH2CHCH2)*": "Ni to 2 Al and 2 Ni", "H*": "H to 1 Al and 2 Ni", "Ni*": "Ni to 2 Al and 2 Ni", "CH3CHCH2*": "C to 1 Ni (×2)"}, "along_the_path": {"before": {"eV_against_the_top_on_the_structures_mesh": -0.58, "parting_Ni1–C2_Å": 1.96, "forming_C7–H10_Å": 1.1, "bonded": "Ni to 2 Al and 2 Ni; C to 1 Ni (×2)"}, "top": {"eV_against_the_top_on_the_structures_mesh": 0.0, "parting_Ni1–C2_Å": 2.75, "forming_C7–H10_Å": 1.1, "bonded": "Ni to 2 Al and 2 Ni; C to 1 Ni (×2)"}, "after": {"eV_against_the_top_on_the_structures_mesh": -0.28, "parting_Ni1–C2_Å": 3.83, "forming_C7–H10_Å": 1.1, "bonded": "Ni to 2 Al and 2 Ni; C to 1 Ni (×2)"}}, "at_the_top": {"bonds_to_the_slab_Å": {"Ni1–Ni(s)": [2.28, 2.29], "Ni1–Al(s)": [2.43, 2.43], "C2–Ni(s)": [2.06], "C5–Ni(s)": [2.06]}, "own_bonds_Å": {"C2–C5": 1.48, "C5–C7": 1.52}, "bader_charge_e": -1.05, "bader_charges_e": {"Ni1": -0.65, "C2": -0.27, "C5": -0.12, "C7": 0.03}, "work_function_eV": {"clean": 4.89, "with_it": 4.24}, "d_band_centre_of_the_bonded_atoms_when_clean_eV": -1.53, "largest_move_of_a_slab_atom_Å": 0.44, "wavenumbers_cm-1": "54i 60 116 136 167 188 193 268 289 377 452 551 843 894 944 997 1023 1099 1162 1294 1339 1349 1424 1425 2588 2867 2886 2928 2956 3000", "structure_Å": "Ni1 0.00 0.00 1.41; C2 -1.92 -1.93 1.85; H3 -2.79 -1.33 2.18; H4 -1.03 -1.52 2.41; C5 -2.15 -3.38 2.02; H6 -1.22 -3.91 2.28; C7 -3.28 -3.81 2.94; H8 -3.49 -4.88 2.85; H9 -3.00 -3.59 3.99; H10 -4.21 -3.26 2.73; Al(s) -1.62 1.17 0.02; Al(s) 1.65 -1.16 0.04; Ni(s) 0.99 1.36 -0.14; Ni(s) -1.06 -1.50 0.03; Ni(s) -2.50 -3.59 0.00"}}, "run_times": ["a search for a fragment's poses with the learned potential PET-MAD (73 atoms): 301 s on 16 vCPUs (AMD EPYC).", "a search for a step's saddles with the learned potential PET-MAD (74 atoms): 2,982 s on 16 vCPUs (AMD EPYC).", "rev-vdW-DF2 search for a saddle and its ends in our DFT code, with the learned potential PET-MAD choosing the steps (74 atoms): 1,179 s on 16 vCPUs (AMD EPYC).", "rev-vdW-DF2 relaxation of a slab in our DFT code (64 atoms): 23 s on 16 vCPUs (AMD EPYC).", "rev-vdW-DF2 single point on a slab in our DFT code, with a search for lower electronic states, 3 runs (64 to 74 atoms): 12 to 289 s each on 16 vCPUs (AMD EPYC).", "r²SCAN+rVV10 single point on a slab in our DFT code, with a search for lower electronic states, 2 runs (64 to 74 atoms): 68 to 152 s each on 16 vCPUs (AMD EPYC).", "optB88-vdW single point on a slab in our DFT code, with a search for lower electronic states, 2 runs (64 to 74 atoms): 25 to 46 s each on 16 vCPUs (AMD EPYC).", "RPBE single point on a slab in our DFT code, with a search for lower electronic states, 2 runs (64 to 74 atoms): 17 to 35 s each on 16 vCPUs (AMD EPYC).", "searches for saddles and their ends with a learned potential, and not DFT (74 atoms): 38 s on one shared H100.", "rev-vdW-DF2 force constants of an adsorbate by finite differences in our DFT code, 2 runs (74 atoms): 368 to 466 s each on 16 vCPUs (AMD EPYC, Intel Xeon)."]}